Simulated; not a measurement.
{"material": "TiPdSi", "space_group": "Pnma (62)", "method": "Plane-wave PAW DFT in our DFT code, on a perfect, fully ordered crystal, which may really be disordered, or stable only at another pressure or temperature. The main method, r²SCAN, relaxed it at 0 K within its space group, and searched its primitive cell for a lower electronic or magnetic state. Its Fermi surface is in r²SCAN, PBEsol, LAK (the meta-GGA of Lebeda, Aschebrock and Kümmel), HSE06 and r²SCAN with spin–orbit coupling, all from that structure and any moments, with no further search. Spin–orbit coupling is left out unless it's named. The interpolated bands were cut into sheets at a row of energies, for a thermal mean at 295 K, and Chambers's formula was summed over the electrons' semiclassical orbits on them, without magnetic breakdown. Except in any section on phonons, the scattering isn't calculated. Every state is assumed to have either the same mean free path λ or the same relaxation time, whose size then cancels from the weak-field Hall coefficient.", "definitions": "The Hall tensor R is that of E = (R B) × J, and is negative for electrons. Its mean is a third of its trace. The Hall density is 1/|eR|, from that mean, and counts the carriers only for a single round pocket. ρλ is the resistivity times an equal path, and its mean is that of the mean conductivity. The Hall mobility is the size of the mean R over the mean resistivity, so in an anisotropic metal it mixes directions. It's left out where the anisotropy is extreme, or puts it above the mobility for every choice of axes. The ballistic conductance is per area of the named plane. x lies along a, y in the plane of a and b, and z at right angles to both.", "tests": "Our tests, as shares of a Hall tensor's largest component (or of 0.5e-10 m³/C, if that is more), for assumed scattering: in the main method, finer meshes and sheets moved about 4,000 metals' tensors at 0 K by a median 0.3%, about one in 100 by over 10%, and the worst by 56%. Our own sum over the triangles stands in for the orbits where the usual sheets failed, where ρλ differs over tenfold between directions, or where the tensors at 0 and 295 K lie very far apart. In PBEsol, VASP with BoltzTraP2 repeated 131 cells of up to 8 atoms within a median 2.5% for equal paths and 5% for equal times, though a tenth were over about 20% off, and the worst 73%. The finer settings moved the mean transverse magnetoresistance at 100 T nm by a median 0.3% of itself and up to 20%, where it's over 0.001%. HSE06's k-mesh is twice as coarse as the others', and neither it nor the phonons' meshes were tested.", "lab_check": "Our Hall coefficients missed their lab check, which was fixed beforehand for equal paths. In 15 nonmagnetic compounds at room temperature, two of them silicides and none an aluminide, the main method's differed from the measured ones by a median 59%, with one sign wrong, and 5 of 14 elements' signs were wrong too. For equal times the compounds' differed by 57%, with no sign wrong. With the phonons' own scattering they differed by 39%, with no sign wrong, in the 14 that gave a value. Most of the measurements are of films or were read off figures, and three doubtful ones were left out. Other studies of three of our worst misses, which we looked for only afterwards, differ from those used by up to tenfold and lie nearer to ours, so these figures may overstate our errors up to twofold.", "series": ["Crystals in Pnma with 4 Pd, 4 Si and 4 X in the primitive cell: Hall coefficients", "Crystals in Pnma with 4 Si, 4 Ti and 4 X in the primitive cell: Hall coefficients"], "doubts": ["Some of these results are doubtful; see the notes after them."], "with_the_phonons'_scattering": "Its phonons weren't calculated, so its stability is unchecked too.", "Hall_coefficient_at_295_K_for_assumed_scattering_1e-10_m3_C": {"r²SCAN": {"equal_mean_free_paths": {"field along a": 11.2, "field along b": 96.4, "field along c": 39.7, "mean": 49.1}, "equal_relaxation_times": {"field along a": -29.9, "field along b": 57.1, "field along c": -11.2, "mean": 5.33}}, "PBEsol": {"equal_mean_free_paths": {"field along a": -1.04, "field along b": 77.3, "field along c": 29.6, "mean": 35.3}, "equal_relaxation_times": {"field along a": -37.4, "field along b": 47.2, "field along c": -16.4, "mean": -2.23}}, "LAK": {"equal_mean_free_paths": {"field along a": 20.5, "field along b": 97.2, "field along c": 36.3, "mean": 51.3}, "equal_relaxation_times": {"field along a": -22.5, "field along b": 56.0, "field along c": -18.5, "mean": 5.01}}, "HSE06": {"equal_mean_free_paths": {"field along a": 43.9, "field along b": 134.0, "field along c": 40.8, "mean": 73.0}, "equal_relaxation_times": {"field along a": 3.52, "field along b": 69.5, "field along c": -29.4, "mean": 14.5}}, "r²SCAN with spin–orbit coupling": {"equal_mean_free_paths": {"field along a": 10.8, "field along b": 98.9, "field along c": 38.4, "mean": 49.4}, "equal_relaxation_times": {"field along a": -30.8, "field along b": 59.5, "field along c": -12.8, "mean": 5.29}}}, "its_mean_for_equal_paths": {"sign": "All 5 methods with a value have it positive, though they share that assumption.", "range_across_methods_1e-10_m3_C": 37.7, "as_percent_of_their_mean_size": 73.0, "equal_times_give_the_opposite_sign_in": ["PBEsol"]}, "from_that_mean": {"r²SCAN": {"sign": "as of holes", "Hall_density_1e22_per_cm3": 0.127, "Hall_density_per_atom": 0.0187, "Hall_mobility_for_each_nm_of_path_cm2_V_s": 4.64}, "LAK": {"sign": "as of holes", "Hall_density_1e22_per_cm3": 0.122, "Hall_density_per_atom": 0.0179, "Hall_mobility_for_each_nm_of_path_cm2_V_s": 4.8}, "HSE06": {"sign": "as of holes", "Hall_density_1e22_per_cm3": 0.0854, "Hall_density_per_atom": 0.0126, "Hall_mobility_for_each_nm_of_path_cm2_V_s": 5.51}, "r²SCAN with spin–orbit coupling": {"sign": "as of holes", "Hall_density_1e22_per_cm3": 0.126, "Hall_density_per_atom": 0.0186, "Hall_mobility_for_each_nm_of_path_cm2_V_s": 4.56}}, "by_band_in_r²SCAN_for_equal_paths": {"about": "The bands near the Fermi level, upwards in energy, but for those with next to no part. Two that a screw axis sticks together on a face of the zone count as one.", "bands": [{"percent_of_the_conductivity": 55.3, "part_of_the_mean_Hall_coefficient_1e-10_m3_C": 105.0}, {"percent_of_the_conductivity": 44.7, "part_of_the_mean_Hall_coefficient_1e-10_m3_C": -56.4}]}, "magnetoresistance": {"about": "The rise of the resistivity in a field, in % and to no finer than 0.001, for equal paths. It depends only on the field times the path. A mean is over fields and currents along x, y and z. These values have no lab check.", "transverse_mean": {"r²SCAN": {"100 T nm": 4.4, "1000 T nm": 170.0}, "PBEsol": {"100 T nm": 4.0, "1000 T nm": 140.0}, "LAK": {"100 T nm": 4.4, "1000 T nm": 170.0}, "HSE06": {"100 T nm": 5.4, "1000 T nm": 230.0}, "r²SCAN with spin–orbit coupling": {"100 T nm": 5.0, "1000 T nm": 170.0}}, "longitudinal_mean": {"r²SCAN": {"100 T nm": 0.81, "1000 T nm": 16.0}, "PBEsol": {"100 T nm": 0.89, "1000 T nm": 16.0}, "LAK": {"100 T nm": 0.79, "1000 T nm": 15.0}, "HSE06": {"100 T nm": 0.99, "1000 T nm": 20.0}, "r²SCAN with spin–orbit coupling": {"100 T nm": 0.71, "1000 T nm": 10.0}}, "in_r²SCAN_at_100_T_nm": {"field along x": {"current along x": 1.0, "current along y": 5.2, "current along z": 7.7}, "field along y": {"current along x": 2.5, "current along y": 0.52, "current along z": 2.5}, "field along z": {"current along x": 4.9, "current along y": 3.6, "current along z": 0.9}}}, "Fermi_surface": {"r²SCAN": {"rho_lambda_1e-16_ohm_m2": {"along a": 124.0, "along b": 89.0, "along c": 111.0, "mean": 106.0}, "mean_speed_1e5_m_s": 2.38, "ballistic_conductance_1e15_S_m2": {"(001)": 0.0699, "(100)": 0.0636, "(010)": 0.0775, "(110)": 0.0761, "(101)": 0.0639, "(011)": 0.0761, "(111)": 0.0749}}, "PBEsol": {"rho_lambda_1e-16_ohm_m2": {"along a": 103.0, "along b": 86.6, "along c": 102.0, "mean": 96.6}, "mean_speed_1e5_m_s": 2.26, "ballistic_conductance_1e15_S_m2": {"(001)": 0.0754, "(100)": 0.0736, "(010)": 0.0808, "(110)": 0.0814, "(101)": 0.0721, "(011)": 0.0804, "(111)": 0.0809}}, "LAK": {"rho_lambda_1e-16_ohm_m2": {"along a": 123.0, "along b": 90.2, "along c": 113.0, "mean": 107.0}, "mean_speed_1e5_m_s": 2.48, "ballistic_conductance_1e15_S_m2": {"(001)": 0.0686, "(100)": 0.0635, "(010)": 0.0765, "(110)": 0.0753, "(101)": 0.0633, "(011)": 0.0751, "(111)": 0.0741}}, "HSE06": {"rho_lambda_1e-16_ohm_m2": {"along a": 186.0, "along b": 101.0, "along c": 137.0, "mean": 133.0}, "mean_speed_1e5_m_s": 2.99, "ballistic_conductance_1e15_S_m2": {"(001)": 0.0564, "(100)": 0.0459, "(010)": 0.0662, "(110)": 0.0625, "(101)": 0.0479, "(011)": 0.0646, "(111)": 0.0616}}, "r²SCAN with spin–orbit coupling": {"rho_lambda_1e-16_ohm_m2": {"along a": 125.0, "along b": 90.8, "along c": 115.0, "mean": 108.0}, "mean_speed_1e5_m_s": 2.34, "ballistic_conductance_1e15_S_m2": {"(001)": 0.0674, "(100)": 0.0625, "(010)": 0.0758, "(110)": 0.0745, "(101)": 0.0623, "(011)": 0.0744, "(111)": 0.0733}}}, "at_0_K": {"Hall_coefficient_1e-10_m3_C": {"r²SCAN": {"equal_mean_free_paths": {"field along a": 69.3, "field along b": 148.0, "field along c": 79.8, "mean": 99.0}, "equal_relaxation_times": {"field along a": 6.6, "field along b": 78.7, "field along c": 2.15, "mean": 29.1}}, "PBEsol": {"equal_mean_free_paths": {"field along a": 61.3, "field along b": 131.0, "field along c": 66.7, "mean": 86.2}, "equal_relaxation_times": {"field along a": 0.059, "field along b": 67.7, "field along c": -8.59, "mean": 19.7}}, "LAK": {"equal_mean_free_paths": {"field along a": 75.0, "field along b": 147.0, "field along c": 74.8, "mean": 99.0}, "equal_relaxation_times": {"field along a": 9.68, "field along b": 75.7, "field along c": -8.14, "mean": 25.8}}, "HSE06": {"equal_mean_free_paths": {"field along a": 89.3, "field along b": 202.0, "field along c": 96.6, "mean": 129.0}, "equal_relaxation_times": {"field along a": 23.5, "field along b": 85.9, "field along c": -9.79, "mean": 33.2}}, "r²SCAN with spin–orbit coupling": {"equal_mean_free_paths": {"field along a": 73.0, "field along b": 156.0, "field along c": 80.6, "mean": 103.0}, "equal_relaxation_times": {"field along a": 4.85, "field along b": 83.3, "field along c": 1.27, "mean": 29.8}}}, "largest_change_of_a_component_with_finer_meshes_and_sheets_in_r²SCAN": {"equal_mean_free_paths": {"1e-10_m3_C": 0.46, "percent_of_the_largest_component": 0.3}, "equal_relaxation_times": {"1e-10_m3_C": 0.23, "percent_of_the_largest_component": 0.3}}}, "copper_calculated_likewise": {"Hall_coefficient_at_295_K_1e-10_m3_C": {"with_the_phonons'_scattering": {"r²SCAN": -0.399, "PBEsol": -0.389, "RPBE": -0.477}, "equal_mean_free_paths": {"r²SCAN": -0.357, "PBEsol": -0.358, "LAK": -0.35, "HSE06": -0.375}, "equal_relaxation_times": {"r²SCAN": -0.452, "PBEsol": -0.453, "LAK": -0.444, "HSE06": -0.472}}, "transverse_magnetoresistance_at_100_T_nm_percent": {"r²SCAN": 0.027, "PBEsol": 0.027, "LAK": 0.027, "HSE06": 0.028}}, "structure_in_r²SCAN": {"conventional_cell": {"lengths_A": [6.3348, 3.7669, 7.3884], "angles_deg": [90.0, 90.0, 90.0]}, "primitive_vectors_A": [[6.3348, 0.0, 0.0], [0.0, 3.7669, 0.0], [0.0, 0.0, 7.3884]], "fractional_sites": [["Ti", 0.0293, 0.25, 0.1764], ["Ti", 0.4707, 0.75, 0.6764], ["Ti", 0.9707, 0.75, 0.8236], ["Ti", 0.5293, 0.25, 0.3236], ["Pd", 0.1454, 0.25, 0.5623], ["Pd", 0.3546, 0.75, 0.0623], ["Pd", 0.8546, 0.75, 0.4377], ["Pd", 0.6454, 0.25, 0.9377], ["Si", 0.2549, 0.25, 0.8741], ["Si", 0.2451, 0.75, 0.3741], ["Si", 0.7451, 0.75, 0.1259], ["Si", 0.7549, 0.25, 0.6259]]}, "notes_on_the_results": {"doubts": ["For a field along at least one axis, the Hall coefficient's sign depends on the scattering."]}, "run_times": ["r²SCAN relaxation of the crystal, with a search for lower electronic states, in our DFT code (12 atoms): 104 s on 32 vCPUs (AMD EPYC).", "r²SCAN Fermi sheets at 295 K, with their orbits in a magnetic field, in our DFT code (12 atoms): 243 s on 16 vCPUs (AMD EPYC 9755).", "r²SCAN Fermi sheets at 0 K, with their orbits in a magnetic field, in our DFT code, 2 runs (12 atoms): 20 to 45 s each on 16 vCPUs (AMD EPYC).", "PBEsol Fermi sheets at 295 K, with their orbits in a magnetic field, in our DFT code (12 atoms): 229 s on 16 vCPUs (AMD EPYC 9755).", "PBEsol Fermi sheets at 0 K, with their orbits in a magnetic field, in our DFT code (12 atoms): 33 s on 16 vCPUs (AMD EPYC 9755).", "LAK Fermi sheets at 295 K, with their orbits in a magnetic field, in our DFT code (12 atoms): 72 s on 16 vCPUs (AMD EPYC 9R45).", "LAK Fermi sheets at 0 K, with their orbits in a magnetic field, in our DFT code (12 atoms): 38 s on 16 vCPUs (Intel Xeon).", "HSE06 Fermi sheets at 295 K, with their orbits in a magnetic field, in our DFT code (12 atoms): 231 s on 16 vCPUs (AMD EPYC).", "HSE06 Fermi sheets at 0 K, with their orbits in a magnetic field, in our DFT code (12 atoms): 109 s on 16 vCPUs (AMD EPYC 9R45).", "r²SCAN with spin–orbit coupling Fermi sheets at 295 K, with their orbits in a magnetic field, in our DFT code (12 atoms): 363 s on 16 vCPUs (AMD EPYC).", "r²SCAN with spin–orbit coupling Fermi sheets at 0 K, with their orbits in a magnetic field, in our DFT code (12 atoms): 89 s on 16 vCPUs (AMD EPYC)."]}